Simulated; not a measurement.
{"material": "amorphous SiO₂/largely crystalline HfO₂ with an oxide layer of 50% C and 50% Gd", "family": "dipole layers between amorphous silica and largely crystalline hafnia", "design": {"dopant": "Gd", "codopant": "C", "share": 50}, "added_cations_1e14_per_cm2": {"C": 3.63, "Gd": 3.63}, "method": "Learned potentials made this structure. NEP89 quenched the two films, and PET-MAD relaxed them, and then, with every mass set to 25 u, melted the middle of the stack at 5000 K, held it at 3200 K for 4.5 ps, cooled it to 1400 K in 9 ps and then to 100 K, and relaxed it. r²SCAN in VASP at 420 eV (PAW, Γ point, dipole correction) then relaxed it for up to 12 steps, towards 0.12 eV/Å. Atoms tagged 0 stayed where the potentials put them, and those tagged 2 moved as one body. A threshold shift is the vacuum step of a blank, which is the same stack with a layer of HfO₂, less this stack's. The learned potential is poor for open 4f shells, so it melted Y in place of Gd, and only the DFT relaxation tells the two apart. There Gd is trivalent, with its 4f electrons held in the core, so their levels are left out of the gap. In trials with C alone, no chain of bonds joined the silica to the hafnia in 12 of 16 cells. The shift of such a cell is that of two separate faces with the oxide between them, and not of a bonded gate stack. About half of the carbon was free CO₂. Our DFT code has no PAW file of Eu, Gd or Yb with 4f in the core, so VASP calculated these cells. The undoped ones are our DFT code's.", "check_against_measurements": "This method missed its check: for six elements, differences between mean shifts were 0.32 V off, where 0.25 was allowed and predicting no change gives 0.44. That supports a large change's direction, and not its size. The other quantities are unchecked. No measured shift was compared for C. Measured with Gd alone, in other stacks: about −0.35 V from a cap of unknown dose, though +0.11 V without the gate's silicon overlayer (Caraveo-Frescas et al., Applied Physics Letters, 2012).", "limits": "There is no silicon channel, gate metal or fixed charge, and the layer was put at the interface by hand. The potentials have no explicit long-range electrostatics. PET-MAD's energies favour large dipoles more than r²SCAN's do, so it probably exaggerates differences between layers. The slab's free faces can set its gap. The melt's height is fixed by an assumed volume for each oxide, which the added thickness mostly repeats.", "note": "This is one small glass. Its step scatters from glass to glass by 0.6 to 1.2 V, depending on the layer, so only the mean of many is a prediction. A state's shares are of its weight inside VASP's PAW spheres, and another division would give other shares.", "zero_of_the_shifts": "The blank only adds HfO₂ to HfO₂, which should shift nothing, yet its vacuum step lies 0.26 ± 0.05 V from that of the stack with no layer, for an unknown cause. So the zero of these shifts is unsure by about that much, and those from the blank were mostly more negative than the measured ones.", "threshold_shift_of_all_cells_V": {"mean": -0.53, "standard_error": 0.09, "cells": 125, "mean_from_the_stack_with_no_layer": -0.276}, "r2SCAN": {"vacuum_step_hafnia_less_silica_eV": -0.158, "slab_gap_eV": 3.943, "highest_filled_state_shares": {"O": 0.94, "Si": 0.0, "Hf": 0.06, "Gd": 0.0, "C": 0.0}, "lowest_empty_state_shares": {"O": 0.37, "Si": 0.02, "Hf": 0.08, "Gd": 0.16, "C": 0.37}, "threshold_shift_V": -1.464, "largest_force_left_eV_per_angstrom": 1.137, "dopants": {"C": {"effective_coordination_number": 2.47, "oxygen_bond_angstrom": 1.227, "share_of_its_oxygens_on_Si": 0.1, "share_of_its_oxygens_on_Hf": 0.3}, "Gd": {"effective_coordination_number": 4.93, "oxygen_bond_angstrom": 2.241, "share_of_its_oxygens_on_Si": 0.23, "share_of_its_oxygens_on_Hf": 0.68}}, "Si_O_Si_bridges": 45, "oxygens_on_one_Si": 6, "O_O_bonds": 0}, "structure_from_the_learned_potentials": {"cell_angstrom": [10.5, 10.5, 30.0], "elements": "O Si O Si O O O Si Si Si Si O O O O O O O Si O O O O O O O O Si Si O O O Si Si Si Si O O O O O Si O Si Si O O Si O O O Si Si Si O O Si O O O O O O O O O O Si Si O O Si O O O O Hf O Hf O Hf O O O O O O O Hf O O O O Hf O Hf Hf Hf Hf Hf O O O O O O O O Hf Hf O O O O O O O O Hf Hf O O Hf O Hf O O Hf O Hf O Hf O O Hf O Hf O Hf Hf O Hf O O Gd O O C O O Gd C O O Gd C O O Gd O O O O O O C", "tags": "1110001101110111100011001101110100101100111100011110000000010000010000011221121111111212211212212211222212111121112221121222222221121121221211221111111111111111111111", "positions_angstrom": [[0.249, 4.314, 11.996], [3.979, 2.914, 11.909], [6.957, 2.682, 10.059], [8.991, 2.382, 6.521], [5.299, 9.043, 7.42], [9.316, 6.219, 5.435], [5.516, 3.457, 11.98], [8.732, 0.626, 11.814], [4.609, 7.704, 8.003], [1.684, 4.79, 11.345], [7.06, 3.088, 11.622], [1.874, 0.069, 10.718], [9.418, 9.768, 7.783], [10.312, 0.807, 12.192], [6.894, 5.702, 9.855], [1.53, 6.442, 11.32], [4.274, 5.136, 9.819], [3.86, 3.095, 8.309], [1.38, 1.75, 6.88], [6.755, 5.609, 5.428], [2.923, 4.141, 12.197], [4.873, 7.597, 9.607], [10.026, 8.776, 5.434], [5.055, 3.831, 6.169], [4.958, 5.795, 14.698], [8.652, 0.737, 10.166], [8.08, 2.36, 7.875], [5.408, 6.209, 10.314], [9.387, 5.109, 11.598], [9.554, 6.691, 12.158], [10.437, 7.407, 7.633], [7.778, 1.848, 12.386], [5.292, 5.45, 6.101], [2.692, 6.386, 6.452], [2.717, 0.983, 9.649], [8.342, 5.941, 9.061], [5.369, 6.351, 11.925], [9.499, 5.333, 9.987], [0.071, 2.704, 6.794], [8.96, 0.892, 5.817], [1.859, 4.264, 9.829], [1.15, 10.364, 12.194], [0.079, 7.176, 15.042], [0.324, 7.548, 11.397], [9.948, 10.167, 6.285], [8.339, 5.241, 7.62], [8.464, 3.611, 5.602], [7.606, 1.486, 9.162], [8.234, 9.76, 12.477], [0.618, 8.767, 12.399], [8.029, 4.371, 12.012], [4.161, 2.634, 6.787], [5.199, 0.071, 7.935], [8.218, 5.172, 6.001], [0.951, 0.298, 6.282], [2.693, 2.35, 6.115], [10.4, 7.28, 6.002], [2.547, 5.174, 7.545], [3.906, 0.121, 8.914], [10.424, 8.31, 10.025], [8.208, 7.57, 8.902], [5.4, 6.366, 7.468], [3.919, 6.022, 5.418], [6.625, 0.3, 8.643], [1.715, 1.569, 8.444], [3.462, 2.1, 10.618], [4.995, 1.237, 6.809], [9.597, 8.398, 8.633], [3.162, 4.442, 8.873], [3.12, 7.67, 7.346], [1.366, 6.71, 5.601], [5.117, 6.886, 13.449], [7.014, 7.487, 18.17], [1.896, 9.762, 24.578], [1.898, 6.265, 24.582], [7.24, 4.614, 19.059], [3.206, 2.585, 19.441], [1.895, 2.762, 24.578], [8.359, 9.372, 17.96], [0.43, 6.203, 20.924], [9.895, 1.165, 20.285], [8.418, 6.4, 20.407], [4.623, 7.205, 19.35], [2.286, 6.019, 17.323], [10.215, 10.13, 18.016], [4.302, 4.515, 22.568], [8.151, 8.992, 20.047], [9.551, 4.52, 22.567], [3.047, 8.013, 24.154], [5.787, 9.732, 20.966], [6.013, 9.9, 18.347], [9.555, 8.012, 22.569], [5.921, 6.119, 21.004], [3.044, 1.013, 24.151], [6.822, 1.015, 22.765], [3.552, 7.59, 17.737], [0.461, 9.763, 23.048], [5.712, 6.264, 23.053], [6.354, 7.958, 20.23], [9.827, 7.912, 20.432], [9.548, 1.019, 22.566], [1.576, 4.515, 22.764], [9.588, 9.767, 24.516], [9.586, 2.767, 24.518], [3.421, 3.119, 17.663], [9.589, 6.264, 24.524], [9.668, 7.626, 18.37], [3.803, 9.614, 18.614], [5.274, 5.043, 19.487], [9.038, 4.342, 20.582], [6.826, 4.516, 22.762], [1.7, 1.157, 19.336], [10.102, 4.817, 18.793], [5.06, 5.661, 17.375], [4.298, 1.014, 22.568], [7.149, 6.264, 24.581], [4.339, 9.765, 24.526], [4.709, 1.093, 18.833], [6.279, 6.92, 16.111], [8.293, 1.015, 24.15], [8.34, 0.823, 18.968], [4.339, 6.262, 24.522], [8.298, 8.014, 24.152], [1.581, 8.014, 22.762], [3.044, 4.512, 24.152], [7.145, 2.766, 24.579], [6.829, 8.013, 22.764], [5.708, 2.766, 23.052], [7.147, 9.763, 24.579], [1.523, 9.753, 18.525], [0.205, 2.932, 20.82], [5.709, 9.763, 23.053], [5.102, 3.103, 20.258], [0.214, 9.812, 20.801], [0.459, 2.765, 23.049], [3.938, 7.953, 13.504], [8.296, 4.515, 24.152], [1.573, 1.014, 22.762], [1.412, 5.761, 19.187], [0.461, 6.265, 23.052], [8.208, 2.555, 20.768], [8.456, 5.986, 18.121], [4.304, 8.02, 22.571], [4.335, 2.764, 24.52], [3.294, 9.47, 14.87], [1.685, 5.587, 14.553], [0.788, 3.367, 16.136], [3.917, 1.861, 14.357], [3.374, 2.924, 14.749], [2.029, 0.049, 13.489], [3.558, 4.607, 16.125], [0.882, 6.371, 14.815], [1.768, 7.831, 19.231], [1.317, 1.116, 16.2], [6.559, 1.205, 20.17], [1.061, 2.239, 16.165], [8.006, 8.864, 16.026], [2.929, 4.634, 19.774], [8.519, 8.358, 13.984], [7.991, 5.878, 16.224], [2.21, 8.991, 16.792], [6.574, 7.476, 14.031], [4.308, 0.93, 15.102], [4.08, 1.717, 13.053], [4.736, 8.24, 16.287], [4.84, 10.345, 18.562]]}, "structure_after_r2SCAN": {"cell_angstrom": [10.5, 10.5, 30.0], "elements": "O Si O Si O O O Si Si Si Si O O O O O O O Si O O O O O O O O Si Si O O O Si Si Si Si O O O O O Si O Si Si O O Si O O O Si Si Si O O Si O O O O O O O O O O Si Si O O Si O O O O Hf O Hf O Hf O O O O O O O Hf O O O O Hf O Hf Hf Hf Hf Hf O O O O O O O O Hf Hf O O O O O O O O Hf Hf O O Hf O Hf O O Hf O Hf O Hf O O Hf O Hf O Hf Hf O Hf O O Gd O O C O O Gd C O O Gd C O O Gd O O O O O O C", "tags": "1110001101110111100011001101110100101100111100011110000000010000010000011221121111111212211212212211222212111121112221121222222221121121221211221111111111111111111111", "positions_angstrom": [[0.258, 4.321, 11.998], [3.997, 2.898, 11.932], [6.941, 2.713, 10.038], [8.991, 2.382, 6.521], [5.299, 9.043, 7.42], [9.316, 6.219, 5.435], [5.511, 3.497, 11.94], [8.725, 0.692, 11.774], [4.609, 7.704, 8.003], [1.697, 4.789, 11.363], [7.052, 3.143, 11.599], [1.823, 0.048, 10.63], [9.418, 9.768, 7.783], [10.299, 0.883, 12.127], [6.884, 5.682, 9.796], [1.559, 6.446, 11.31], [4.271, 5.153, 9.798], [3.86, 3.095, 8.309], [1.38, 1.75, 6.88], [6.755, 5.609, 5.428], [2.914, 4.108, 12.226], [4.871, 7.609, 9.595], [10.026, 8.776, 5.434], [5.055, 3.831, 6.169], [5.03, 6.126, 14.576], [8.659, 0.79, 10.13], [8.08, 2.36, 7.875], [5.42, 6.213, 10.272], [9.404, 5.13, 11.61], [9.605, 6.708, 12.151], [10.437, 7.407, 7.633], [7.774, 1.905, 12.358], [5.292, 5.45, 6.101], [2.692, 6.386, 6.452], [2.716, 0.984, 9.645], [8.342, 5.941, 9.061], [5.445, 6.356, 11.863], [9.494, 5.336, 9.99], [0.071, 2.704, 6.794], [8.96, 0.892, 5.817], [1.874, 4.255, 9.844], [1.116, 10.423, 12.119], [0.224, 7.493, 15.065], [0.363, 7.567, 11.395], [9.948, 10.167, 6.285], [8.339, 5.241, 7.62], [8.464, 3.611, 5.602], [7.585, 1.508, 9.156], [8.23, 9.822, 12.397], [0.626, 8.817, 12.375], [8.026, 4.417, 11.996], [4.161, 2.634, 6.787], [5.199, 0.071, 7.935], [8.218, 5.172, 6.001], [0.951, 0.298, 6.282], [2.693, 2.35, 6.115], [10.4, 7.28, 6.002], [2.547, 5.174, 7.545], [3.906, 0.121, 8.914], [10.437, 8.299, 10.012], [8.208, 7.57, 8.902], [5.4, 6.366, 7.468], [3.919, 6.022, 5.418], [6.625, 0.3, 8.643], [1.715, 1.569, 8.444], [3.446, 2.071, 10.654], [4.995, 1.237, 6.809], [9.597, 8.398, 8.633], [3.162, 4.442, 8.873], [3.12, 7.67, 7.346], [1.366, 6.71, 5.601], [5.242, 7.118, 13.292], [7.043, 7.744, 18.004], [2.187, 10.242, 24.309], [2.188, 6.744, 24.313], [7.34, 4.946, 18.853], [3.168, 2.974, 19.141], [2.185, 3.241, 24.309], [8.508, 9.648, 17.708], [0.699, 6.716, 20.661], [10.121, 1.605, 20.084], [8.693, 6.634, 20.198], [4.572, 7.601, 19.102], [2.367, 6.408, 17.03], [10.276, 10.318, 17.186], [4.592, 4.994, 22.3], [8.142, 9.237, 19.76], [9.842, 5.0, 22.298], [3.338, 8.492, 23.885], [5.928, 10.293, 20.722], [5.987, 10.239, 18.178], [9.845, 8.492, 22.3], [6.126, 6.661, 20.712], [3.334, 1.492, 23.882], [7.113, 1.494, 22.496], [3.542, 8.005, 17.471], [0.752, 10.242, 22.78], [6.003, 6.744, 22.784], [6.218, 8.501, 19.91], [9.845, 8.285, 20.237], [9.838, 1.498, 22.297], [1.867, 4.994, 22.495], [9.878, 10.246, 24.248], [9.876, 3.246, 24.249], [3.193, 3.342, 17.333], [9.88, 6.744, 24.255], [9.734, 7.983, 18.162], [3.752, 10.052, 18.341], [5.393, 5.466, 19.294], [9.298, 4.717, 20.368], [7.117, 4.995, 22.494], [1.575, 1.533, 18.96], [10.266, 5.196, 18.538], [5.176, 5.914, 17.222], [4.588, 1.493, 22.299], [7.439, 6.743, 24.312], [4.629, 10.245, 24.257], [4.723, 1.513, 18.54], [6.379, 7.238, 15.974], [8.584, 1.494, 23.881], [8.642, 1.049, 18.766], [4.629, 6.741, 24.253], [8.588, 8.493, 23.883], [1.872, 8.493, 22.493], [3.334, 4.991, 23.883], [7.436, 3.246, 24.31], [7.119, 8.492, 22.495], [5.999, 3.245, 22.783], [7.438, 10.242, 24.31], [1.465, 10.132, 18.06], [0.506, 3.39, 20.595], [6.0, 10.242, 22.784], [5.132, 3.522, 19.882], [0.282, 10.189, 20.399], [0.749, 3.244, 22.78], [4.113, 8.24, 13.184], [8.586, 4.994, 23.883], [1.863, 1.493, 22.493], [1.512, 6.186, 18.905], [0.751, 6.745, 22.784], [8.458, 2.938, 20.467], [8.528, 6.308, 17.96], [4.594, 8.499, 22.302], [4.626, 3.243, 24.252], [3.547, 9.782, 14.577], [1.967, 6.129, 14.309], [1.19, 3.692, 15.389], [4.561, 2.028, 14.36], [4.497, 3.252, 14.686], [2.027, 0.231, 13.35], [3.685, 4.934, 15.923], [1.116, 6.812, 14.735], [1.837, 8.269, 18.8], [1.677, 1.449, 15.842], [6.717, 1.674, 19.79], [1.452, 2.576, 15.649], [7.835, 9.068, 15.882], [3.022, 5.014, 19.419], [8.657, 8.496, 13.971], [8.116, 6.24, 16.038], [2.332, 9.362, 16.415], [6.704, 7.678, 13.837], [4.882, 1.06, 15.096], [4.196, 1.707, 13.085], [4.832, 8.534, 16.074], [4.812, 10.753, 18.317]]}, "run_times": ["melt and quench of 2 cells with the learned potential PET-MAD, 64 runs (166 atoms): 3,452 to 7,091 s each on 4 vCPUs (AMD EPYC).", "r²SCAN relaxation in VASP, 126 runs (166 atoms): 1,033 to 8,499 s each on 16 vCPUs (AMD EPYC, Intel Xeon).", "HSE06 single point in VASP, 4 runs (166 atoms): 1,476 to 3,916 s each on 16 vCPUs (AMD EPYC)."]}